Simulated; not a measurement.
{"formula": "RhSe2", "space_group": "Pa-3", "property": "relaxed structure and ground state", "method": {"name": "PBE", "program": "dft", "in_general": "The crystal is relaxed with density functional theory in a plane-wave PAW code, using PBE, a GGA functional, with spin. DFT starts from a learned potential's guess (PET-MAD or PET-OMat) where that lies near the starting structure, and from the starting structure too where the guess goes far. A few collinear magnetic orders are tried wherever a moment survives, and the relaxation keeps the starting symmetry unless such an order lowers it. All this is at 0 K, for perfectly ordered crystals, without zero-point energy, spin–orbit coupling, a Hubbard U or long-range dispersion forces."}, "structure": {"cell": {"a": 6.082}, "sites": [["Rh", "4a", 0, 0, 0], ["Se", "8c", 0.3774, 0.3774, 0.3774]], "relaxed_in": "PBE", "starting_structure": "a calculated one from the Materials Project", "before_relaxation": {"space_group": "Pa-3", "cell": {"a": 6.05}, "sites": [["Rh", "4a", 0, 0, 0], ["Se", "8c", 0.3773, 0.3773, 0.3773]]}}, "values": {"volume_Å3_per_atom": 18.75, "density_g_per_cm3": 7.7, "formation_energy_eV_per_atom": -0.396, "band_gap_eV": 0.0, "magnetic_order": "none"}, "notes_on_the_results": {"notes": ["Relaxed RhSe₂: space group Pa-3, 12 atoms in the primitive cell, 18.75 Å³ per atom, 7.70 g/cm³", "Neighbours: Rh has 6 Se at 2.53 Å [RhSe₆ octahedron, angles 85 to 95°]. Se has 3 Rh at 2.53 Å and 1 Se at 2.58 Å.", "Formation energy: −0.396 eV per atom, from fcc Rh (space group Fm-3m) and trigonal Se (space group P3_121).", "Magnetism: no moments. No lower state came from starting with parallel or opposed spins.", "Band gap (PBE): none, so it is a metal. The density of states at the Fermi level, averaged over about 0.1 eV, is 0.74 per eV per atom."]}, "run_times": {"this_calculation": ["PBE single point, 9 runs: from 4 s (12 atoms, 128 k-points, light settings) to 32 s (24 atoms, 64 k-points, spin-polarised, light settings) on 4 vCPUs (AMD EPYC), summing to 2.1 min.", "PBE single point (24 atoms, 4×4×4 k-mesh, spin-polarised, light settings): 8 s on 16 vCPUs (AMD EPYC).", "PBE relaxation (12 atoms, 250 k-points, 5 steps): 18 s on 4 vCPUs (AMD EPYC).", "PBE single point with band energies (12 atoms, 250 k-points, bands at 69 k-points): 12 s on 4 vCPUs (AMD EPYC).", "Together these used 13 vCPU-minutes."]}}